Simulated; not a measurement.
{"step": "Ti(CH3)2Cp2* → Ti(CH3)Cp2* + CH3*", "covered_by": "Si*, 16 in the cell, or 8.8 a nm²", "abbreviations": {"Cp": "cyclopentadienyl, C5H5"}, "face": "C54-TiSi₂(111)", "about": "Part of a network of reactions for the thermal atomic layer deposition of TiSi2 on itself. The slab was cut from the crystal at rev-vdW-DF2's lattice (a = 4.805, b = 8.267, c = 8.541 Å), and is 6.9 Å thick, with its lowest 42% of atoms held and Si outermost. In rev-vdW-DF2 it had the lowest surface energy of 26 endings of 9 low-index faces that aren't polar, each in its smallest cell, at chemical potentials midway between those of the film's equilibria with its two neighbouring solids. In rev-vdW-DF2's tests of this slab with Cl, CO and an adatom, a finer k-mesh than the energies' moved an energy of adsorption by up to 0.01 eV (1.1%), a wider cell (where the site was the same) by 0.006 eV (0.5%), and more held layers by 0.04 eV (3.5%), where the percentages are of those energies' mean size. The film is taken to be this form of the crystal, though it may grow in another, or be amorphous.", "method": "Plane-wave PAW DFT in our DFT code. rev-vdW-DF2 made the structures and vibrations, from starts that learned potentials proposed, and r²SCAN+rVV10, optB88-vdW and RPBE are single points on those structures. optB88-vdW is close kin to rev-vdW-DF2, so their agreement shows little. RPBE has no dispersion, so it binds large fragments too weakly, to the slab and to each other. A star marks what is adsorbed. Energies are electronic, with no zero-point energy unless they say so. PET-MAD ran with D3 dispersion. The slab is Ti32Si64, with its lowest 40 atoms held, in a cell of 1.82 nm² by 27.5 Å, with a dipole correction. Its k-mesh is 2×2 shifted for structures and 2×2 shifted for energies, which are extrapolated from a Gaussian smearing of 0.2 eV. Each energy had a search for lower electronic states. rev-vdW-DF2's also tested for a magnet, and the other methods have spin only where it found one. In a bond or a structure the slab's atoms are marked (s) and the layer's (l), and z is from the slab's highest atom under the layer alone. Atoms count as bonded within 1.22 times the sum of their covalent radii plus 0.1 Å, and hollows of different stacking aren't told apart. Wavenumbers are with the slab held still, so by the reduced mass the stretch of a bond to one of its atoms is too low, by up to about half where that atom is much the lighter. The layer is held still too, so the stretch of a heavy atom's bond to one of its light atoms can be several times too low. The layer serves as the surface. Its atoms stay near their places in the lowest arrangement found in which all touch the slab, and none of the slab's moves by over about 1.8 Å. Each energy is taken against that layer alone. Whatever the equation names is added to the whole layer. Whether such a layer would form, or last at a process's temperature, isn't tested here. Each reactant and product is at its lowest found, in a cell of its own with the whole layer. But Ti(CH3)2Cp2* was sought by landing the free molecule, so a lower form may lie behind a barrier. A path may pass through such a form, and the values still count from the given one.", "the_layer_alone_in_rev-vdW-DF2": {"copies_by_their_bonds": {"Si to 2 Si and 1 Ti": 7, "Si to 4 Si and 2 Ti": 5, "Si to 2 Si and 2 Ti": 2, "Si to 3 Si and 2 Ti": 1, "Si to 1 Si and 1 Ti": 1}, "contacts_of_bonding_length_between_copies": {"Si–Si": 14}, "it_rebuilds_the_face": "It moves atoms of the slab by up to about 1.2 Å."}, "search": "The learned potential PET-MAD began 18 scans and 40 guesses with the bonds half made, and refined the lowest. DFT tried 1 of its lowest paths, and a lower one may exist. Moves between sites are taken to be faster than the step.", "known_errors": ["Against 15 barriers of small molecules on Ru, Rh, Ir and NiAl, derived from measurements (three are those of functionals that match molecular beams, one of them RPBE), the mean absolute error was 0.41 eV (46% of the mean size) in rev-vdW-DF2, 0.50 (55%) in r²SCAN+rVV10, 0.35 (39%) in optB88-vdW and 0.16 (18%) in RPBE. On average rev-vdW-DF2 put the 7 from the gas 0.56 eV (77%) too low, the 5 splittings on the surface 0.29 eV (31%) too low and the 3 recombinations 0.28 eV (22%) too high. In rev-vdW-DF2, 29 differences between them of over 0.2 eV (0.87 on average) were 58% off, and 86% had the right sign. So rev-vdW-DF2 missed our pass mark (0.2 eV and 25%, with differences under 50% off and 85% right in sign). RPBE met it. Trends between faces are barely tested. No measured case had a halogen, a precursor or a large ligand, or was on Mo or a silicide.", "In all 26 whole reactions that were checked against tabulated enthalpies (of metal halides, carbonyls and RuO₄), all four methods put the way from the gaseous precursor to the film too far uphill, by a mean 1.6 to 1.9 eV a molecule (47% to 57% of the mean size). Their spread doesn't show this error, and how it's shared among the steps is unknown.", "That check is of clean faces. Among spectators only two values were checked, water's binding among O on Ru and CO's barrier to burning among O on Rh (with 0.44 of a layer, against the measured 0.5), and the mean absolute error was 0.18 eV (20% of the mean size) in rev-vdW-DF2, 0.33 (37%) in r²SCAN+rVV10, 0.18 (21%) in optB88-vdW and 0.27 (30%) in RPBE. These are too few for a pass.", "A lower arrangement may exist. A fragment that is no step's reactant has seldom had such a start.", "Of 161 random states and tops on covered faces, a search twice as long from another seed found one lower by over 0.1 eV for 29 (18%), by 1.12 eV at most, and only a higher one for 25. It found one for 1 of the 2 that had none.", "In 14 random cases with no spin in the narrower cells, VASP's r²SCAN+rVV10 gave the saddles' heights over their two ends within 0.008 eV of this program's on average (1.0% of their mean size), and 0.04 eV at worst."], "outcome": "The top is a saddle that was converged on DFT's forces, with a negative curvature along its mode. DFT relaxations from its two sides gave the structures before and after it. Those could stop at 0.05 eV/Å, so either may be a shelf and no true minimum.", "top_above_the_reactants_eV": {"covered": {"rev-vdW-DF2": 0.01, "r²SCAN+rVV10": -0.03, "optB88-vdW": 0.06, "RPBE": 0.06, "range": "0.09 eV, of values near zero (0.09 eV without RPBE)"}, "clean": {"rev-vdW-DF2": 0.13, "r²SCAN+rVV10": 0.08, "optB88-vdW": 0.19, "RPBE": 0.13}}, "top_above_the_free_molecule_eV": {"covered": {"rev-vdW-DF2": -0.67, "r²SCAN+rVV10": -0.72, "optB88-vdW": -0.77, "RPBE": 0.42, "range": "1.19 eV, 184% of their mean size (0.10 eV without RPBE)", "signs": "differ, but only by RPBE's"}, "clean": {"rev-vdW-DF2": -0.54, "r²SCAN+rVV10": -0.63, "optB88-vdW": -0.62, "RPBE": 0.5}}, "rise_of_the_top_from_the_clean_face_eV": {"rev-vdW-DF2": -0.13, "r²SCAN+rVV10": -0.09, "optB88-vdW": -0.15, "RPBE": -0.08, "range": "0.07 eV, 62% of their mean size (0.06 eV without RPBE)", "signs": "agree"}, "rates": {"about": "By transition-state theory, at kT/h over the highest in free energy of the top and the two sides, with no tunnelling, diffusion or count of equivalent paths. Where two fragments meet, a constant is per site, and is to be multiplied by both coverages. The adsorbate's atoms vibrate harmonically on a rigid slab, with imaginary modes and those under 50 cm⁻¹ raised to that, which understates the entropy of what is loosely bound. They leave out the layer's own vibrations and the entropy of its arrangements. The products apart have no energy here, so no rise to them is counted.", "°C": [200, 300, 400], "forward": {"rev-vdW-DF2_zero_point_change_to_the_top_eV": 0.0, "rev-vdW-DF2_prefactor_over_the_top_at_300_°C_per_s": "7.9e+11", "log10_rate_constant_per_s": {"rev-vdW-DF2": [11.8, 11.8, 11.8], "r²SCAN+rVV10": [12.2, 12.2, 12.1], "optB88-vdW": [11.2, 11.3, 11.4], "RPBE": [11.2, 11.3, 11.4], "range": [1.0, 0.9, 0.7], "range_without_RPBE": [1.0, 0.9, 0.7]}}, "from_the_gas": {"about": "Of an ideal gas that is trapped at every collision, and then either leaves or takes this step, on 15 sites a nm².", "collisions_per_site_and_s_at_10_Pa": [5600.0, 5100.0, 4700.0], "log10_chance_per_collision": {"rev-vdW-DF2": [0.0, -0.1, -0.5], "r²SCAN+rVV10": [0.0, -0.1, -0.3], "optB88-vdW": [0.0, 0.0, -0.1], "RPBE": [-10.1, -9.2, -8.5], "range": [10.1, 9.2, 8.4], "range_without_RPBE": [0.0, 0.1, 0.4]}}}, "in_rev-vdW-DF2": {"apart": {"Ti(CH3)2Cp2*": "no bond to the slab"}, "along_the_path": {"before": {"eV_against_the_top_on_the_structures_mesh": -0.03, "parting_Ti1–C2_Å": 2.2, "bonded": "no bond to the slab"}, "top": {"eV_against_the_top_on_the_structures_mesh": 0.0, "parting_Ti1–C2_Å": 2.27, "bonded": "no bond to the slab"}, "after": {"eV_against_the_top_on_the_structures_mesh": -0.48, "parting_Ti1–C2_Å": 3.23, "bonded": "C to 1 Si"}}, "at_the_top": {"bonds_to_the_slab_Å": "none, and the nearest contact is 2.38 Å", "own_bonds_Å": {"Ti1–C2": 2.27, "Ti1–C6": 2.17, "Ti1–C10": 2.4, "Ti1–C12": 2.4, "C10–C12": 1.42, "Ti1–C14": 2.39, "C12–C14": 1.41, "Ti1–C16": 2.37, "C14–C16": 1.42, "Ti1–C18": 2.41, "C10–C18": 1.41, "C16–C18": 1.42, "Ti1–C20": 2.36, "Ti1–C22": 2.38, "C20–C22": 1.42, "Ti1–C24": 2.43, "C22–C24": 1.41, "Ti1–C26": 2.43, "C24–C26": 1.41, "Ti1–C28": 2.4, "C20–C28": 1.42, "C26–C28": 1.42}, "bader_charge_e": 0.13, "bader_charges_e": {"Ti1": 1.7, "C2": -0.45, "C6": -0.37, "C10": -0.14, "C12": -0.12, "C14": -0.11, "C16": -0.15, "C18": -0.12, "C20": -0.14, "C22": -0.15, "C24": -0.12, "C26": -0.11, "C28": -0.11}, "work_function_eV": {"the_layer_alone": 4.85, "with_it": 4.13}, "wavenumbers_cm-1": "56i 30 35 42 54 59 66 81 155 183 193 227 232 243 260 271 277 281 297 316 353 415 470 525 592 593 597 598 679 683 743 786 805 805 812 816 819 829 832 833 834 835 898 906 907 911 1006 1007 1015 1017 1052 1053 1058 1061 1122 1133 1134 1249 1251 1317 1356 1365 1367 1370 1372 1398 1404 1429 1431 1435 1437 2917 2921 2996 3013 3074 3099 3112 3124 3126 3131 3138 3141 3144 3147 3160 3166", "structure_Å": "Ti1 0.00 0.00 4.82; C2 -0.22 1.51 3.14; H3 -1.23 1.94 3.20; H4 0.61 2.19 3.36; H5 -0.07 0.75 2.35; C6 -0.48 1.54 6.27; H7 0.31 2.30 6.29; H8 -1.43 2.01 5.99; H9 -0.59 1.14 7.29; C10 -1.45 -1.43 3.55; H11 -1.25 -1.57 2.48; C12 -2.26 -0.40 4.12; H13 -2.82 0.35 3.57; C14 -2.21 -0.55 5.52; H15 -2.73 0.07 6.25; C16 -1.37 -1.65 5.82; H17 -1.13 -2.02 6.82; C18 -0.93 -2.21 4.60; H19 -0.27 -3.07 4.48; C20 1.76 -1.30 5.70; H21 1.52 -2.16 6.32; C22 1.92 -1.30 4.28; H23 1.83 -2.16 3.62; C24 2.25 0.02 3.89; H25 2.43 0.35 2.87; C26 2.27 0.84 5.04; H27 2.46 1.91 5.06; C28 1.98 0.02 6.16; H29 1.92 0.36 7.19"}}, "notes": ["Ti(CH3)2Cp2* is taken as it lands from the gas, with no full bond from its Ti to the slab. A form with one may be much lower, and may be the one in which it lands on another face.", "Where a top lies below the reactants or the products, the barrier is only the rise to the higher of those.", "In RPBE the reactant lies above the free molecule at this structure, so barriers and rates from that state mean little there."], "doubts": ["Some of these results are doubtful; see the notes after them."], "notes_on_the_results": {"doubts": ["Ti(CH3)2Cp2* has a pose 0.45 eV lower in rev-vdW-DF2 that counts as broken, though its Ti–C distance is only 2.71 Å, so its energy depends on where a bond is taken to end.", "In rev-vdW-DF2 2 of 4 starts of Ti(CH3)2Cp2* didn't stay as they were. The lowest of those became Ti(CH3)Cp2* + CH3*, 0.55 eV below the given state, which may be short-lived."]}, "run_times": ["a search for a fragment's layers with the learned potential PET-MAD (136 atoms): 6,369 s on 16 vCPUs (AMD EPYC).", "anneals by molecular dynamics, and relaxations with a learned potential, and not DFT (112 atoms): 98 s on one shared H100.", "relaxations with a learned potential, and not DFT (112 atoms): 3 s on one shared H100.", "rev-vdW-DF2 relaxation of a slab in our DFT code, 4 runs (112 atoms): 106 to 187 s each on 16 vCPUs (AMD EPYC).", "rev-vdW-DF2 single point on a slab in our DFT code, with a search for lower electronic states, 4 runs (112 to 141 atoms): 40 to 259 s each on 16 vCPUs (AMD EPYC).", "a search for a fragment's poses with the learned potential PET-MAD (141 atoms): 1,394 s on 16 vCPUs (AMD EPYC).", "a search for a step's saddles with the learned potential PET-MAD (141 atoms): 2,609 s on 16 vCPUs (AMD EPYC).", "rev-vdW-DF2 search for a saddle and its ends in our DFT code, with the learned potential PET-MAD choosing the steps (141 atoms): 903 s on 16 vCPUs (AMD EPYC).", "r²SCAN+rVV10 single point on a slab in our DFT code, with a search for lower electronic states, 2 runs (112 to 141 atoms): 123 to 175 s each on 16 vCPUs (AMD EPYC).", "optB88-vdW single point on a slab in our DFT code, with a search for lower electronic states, 2 runs (112 to 141 atoms): 49 to 55 s each on 16 vCPUs (AMD EPYC).", "RPBE single point on a slab in our DFT code, with a search for lower electronic states, 2 runs (112 to 141 atoms): 34 to 42 s each on 16 vCPUs (AMD EPYC).", "rev-vdW-DF2 force constants of an adsorbate by finite differences in our DFT code, 5 runs (141 atoms): 792 to 1,805 s each on 16 vCPUs (AMD EPYC)."]}